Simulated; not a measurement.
{"formula": "Fe4BiSb12", "space_group": "Im-3", "property": "altermagnetism and spin splitting", "method": {"name": "r²SCAN", "program": "dft", "known_error": "Its classing of a given order agreed with a second analysis for all 137 antiferromagnets in our tests, so it is as sure as the calculated order and structure."}, "notes": ["In the calculated order, spins are opposed in all of the Fe–Fe pairs at 4.64 Å and in none at 6.57 Å. The real crystal's pattern can be another.", "The values leave out spin–orbit coupling.", "The remaining notes are on the crystal's structure and ground state.", "r²SCAN puts the magnetic metals Cr, Fe and Co too low in energy beside many of their compounds, so one that has been made can seem unstable, most of all where that element is among its competing phases.", "r²SCAN can give a metal moments that are too large, or that the real one lacks, and can choose the wrong order."], "structure": {"cell": {"a": 9.286}, "sites": [["Fe", "8c", 0.25, 0.25, 0.25], ["Bi", "2a", 0, 0, 0], ["Sb", "24g", 0, 0.157, 0.3362]], "relaxed_in": "r²SCAN", "starting_structure": "a calculated one from the Alexandria database"}, "values": {"is_altermagnet": false, "largest_spin_moment_within_a_sphere_μB": 1.9, "best_other_order_less_best_altermagnet_meV_per_magnetic_atom": -17}, "ground_state": {"method": "r²SCAN", "program": "dft", "energy_above_hull_meV_per_atom": 100, "magnetic_order": "antiferromagnetic"}, "notes_on_the_results": {"notes": ["It isn't an altermagnet, since a translation takes one spin's atoms to the other's, which makes the two spins' bands the same at every k-point. Of the orders that were searched, the best altermagnet lies 17 meV per Fe higher. That compares the best order of each sort on the structure and k-points of the search's rougher runs, and so leaves out what each gains by relaxing."]}}